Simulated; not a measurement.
{"material": "amorphous Zn₇₆In₂₄ oxide", "family": "amorphous oxide semiconductors", "design": {"base": "Zn", "second": "In", "second_percent": 24, "third": null, "third_percent": 0, "fourth": null, "fourth_percent": 0}, "nominal_atomic_percent": {"In": 11.32, "O": 52.83, "Zn": 35.85}, "method": "One cell of this glass, which learned potentials quenched from the melt and DFT then relaxed. One cell's values scatter about the glass's. Springs kept the hot anions from pairing. So fast a quench leaves more disorder than a real glass has, and the composition may really crystallise or unmix. VASP then calculated the cells in r²SCAN+rVV10 at one k-point, without spin. A cell counts as relaxed if no force is over 0.15 eV/Å. A learned potential proposes how the ions follow a strain or a field, and directions in which it slides are pinned. That can leave one cell's modulus a fifth too high. The moduli are Voigt's averages, an upper bound. Neighbours are counted within 1.32 times the cation's usual distance to its three nearest anions, and their means are over the cations. The mean bond length averages each kind of bond's median. The formation energy is from the elements' crystals and molecules, whose runs had their own cutoff and k-meshes, with no correction. The electrons' responses are plain r²SCAN's. The spectrum is of independent electrons on a finer mesh, with the empty bands raised by HSE06's shift. Tauc's line is fitted where α is 30,000 to 200,000 per cm, and no gap is given where it ends well below the cells' lowest transitions. The index is at 633 nm, from ε∞ in a finite field, with that spectrum's dispersion.", "check_against_measurements": {"summary": "Against measurements on dense films and bulk glasses of oxides and oxynitrides, this method's mean error, and its root-mean-square error in a change, were: density 1% low and 5% (45 cases); Young's modulus 18% low and 21% (29 cases); index 1% high and 3% (34 cases); dielectric constant κ 3% low and 37% (76 cases); Tauc gap 13% low and 23% (31 cases, and 1 with no value). Over amorphous materials of all sorts, they were 1% high and 2% for 50 bond lengths, and 1% high and 13% for 53 coordination numbers. No formation energy or thermal conductivity was compared.", "properties": {"density": {"bar": "met", "least_change_taken_as_resolved": "12%"}, "Young's modulus": {"bar": "missed, with an error in a change of 21% (23% among films), against a bar of 11% and 64% for predicting no change", "least_change_taken_as_resolved": "26%"}, "refractive index": {"bar": "missed, with an error in a change of 4.1% among films, against a bar of 3.5% and 19% for predicting no change", "least_change_taken_as_resolved": "7%"}, "dielectric constant κ": {"bar": "missed, with an error in a change of 37% (45% among films), against a bar of 15% and 90% for predicting no change", "least_change_taken_as_resolved": "57%"}, "mean bond length": {"bar": "missed, with an error in a change of 2.7% among films, against a bar of 2% and 22% for predicting no change", "least_change_taken_as_resolved": "4%"}, "mean coordination number": {"bar": "missed, with an error in a change of 13% (15% among films), against a bar of 10% and 69% for predicting no change", "least_change_taken_as_resolved": "17%"}}}, "atoms_in_the_cell": {"In": 12, "O": 55, "Zn": 37}, "density_g_per_cm3": 6.057, "youngs_modulus_gpa": 102.219, "mean_coordination": 4.408, "mean_bond_length_angstrom": 2.037, "formation_energy_ev_per_atom": -1.598, "bulk_modulus_gpa": 114.885, "shear_modulus_gpa": 37.811, "failures": [], "structure_from_the_learned_potential": {"cubic_cell_side_angstrom": 10.906, "positions_angstrom": {"In": [[5.563, 7.902, 9.784], [8.766, 8.44, 3.683], [10.701, 6.78, 0.592], [1.84, 9.538, 6.905], [5.743, 4.746, 2.512], [7.362, 10.105, 0.57], [3.531, 6.592, 6.982], [2.52, 1.176, 3.852], [10.265, 2.246, 4.238], [4.035, 2.56, 1.016], [5.719, 9.003, 6.256], [2.174, 8.213, 9.652]], "O": [[7.701, 3.307, 9.601], [7.764, 8.229, 10.454], [4.582, 4.478, 7.431], [2.29, 2.19, 8.479], [5.384, 1.515, 8.286], [1.842, 6.489, 0.118], [1.63, 3.372, 0.152], [9.238, 7.228, 7.504], [5.396, 9.793, 10.88], [2.25, 7.224, 3.158], [3.815, 7.115, 8.99], [10.388, 8.292, 2.078], [1.595, 7.56, 7.489], [10.604, 5.425, 4.873], [2.649, 10.125, 8.727], [7.227, 0.47, 2.222], [9.543, 5.59, 10.141], [8.145, 6.478, 4.319], [1.651, 10.247, 3.115], [5.063, 6.983, 0.872], [5.973, 4.061, 4.684], [9.506, 2.711, 1.212], [10.693, 5.359, 2.152], [6.158, 3.126, 1.282], [4.31, 3.924, 10.292], [7.806, 9.14, 5.546], [5.712, 9.432, 8.238], [3.618, 4.42, 2.139], [8.423, 0.228, 9.935], [10.893, 8.133, 9.794], [6.607, 6.008, 9.43], [2.708, 5.184, 5.524], [0.306, 4.814, 7.984], [7.702, 5.312, 1.694], [3.516, 2.093, 5.575], [4.137, 1.247, 2.622], [10.237, 2.363, 8.956], [8.495, 3.23, 3.843], [4.501, 9.517, 2.931], [9.512, 0.322, 4.346], [8.048, 4.627, 6.923], [1.568, 0.199, 5.605], [7.335, 8.571, 2.221], [8.076, 1.626, 6.766], [5.667, 6.884, 6.536], [10.518, 8.406, 4.911], [1.078, 2.516, 3.188], [0.154, 2.623, 6.128], [10.486, 10.287, 7.556], [3.561, 8.672, 5.818], [5.879, 0.085, 5.237], [3.609, 0.905, 10.756], [0.303, 0.053, 10.802], [2.491, 9.071, 0.659], [5.046, 6.413, 3.612]], "Zn": [[2.862, 4.931, 0.152], [9.831, 1.491, 10.665], [4.255, 3.893, 5.604], [8.359, 6.879, 9.175], [0.472, 3.568, 1.646], [2.964, 8.884, 3.943], [10.076, 9.903, 9.48], [0.206, 10.173, 4.39], [6.323, 5.289, 7.659], [4.062, 3.008, 8.61], [0.869, 4.561, 6.116], [6.182, 4.261, 10.316], [10.019, 1.315, 7.323], [5.498, 7.964, 2.541], [1.859, 1.824, 6.686], [7.775, 2.28, 2.15], [5.029, 1.24, 6.455], [8.674, 4.203, 0.283], [3.151, 7.359, 1.378], [7.886, 0.205, 5.411], [7.554, 3.239, 5.617], [3.141, 5.581, 3.656], [7.368, 1.552, 8.728], [0.969, 3.472, 9.246], [6.384, 6.062, 4.971], [9.087, 5.07, 3.255], [0.418, 6.837, 3.693], [0.771, 9.722, 1.405], [0.057, 6.689, 8.31], [9.471, 8.919, 6.615], [9.242, 4.032, 8.428], [9.145, 6.012, 5.995], [4.64, 10.771, 9.238], [5.662, 0.174, 3.277], [1.896, 0.736, 9.861], [3.898, 10.347, 1.176], [7.438, 7.013, 0.98]]}}, "structure_relaxed_by_dft": {"cubic_cell_side_angstrom": 10.864, "positions_angstrom": {"In": [[5.545, 7.883, 9.736], [8.742, 8.432, 3.649], [10.643, 6.802, 0.605], [1.795, 9.47, 6.869], [5.708, 4.698, 2.522], [7.343, 10.05, 0.585], [3.519, 6.559, 6.949], [2.53, 1.166, 3.833], [10.221, 2.247, 4.171], [3.927, 2.577, 0.983], [5.696, 8.967, 6.207], [2.169, 8.194, 9.61]], "O": [[7.706, 3.286, 9.596], [7.748, 8.199, 10.416], [4.543, 4.487, 7.383], [2.286, 2.185, 8.429], [5.386, 1.525, 8.259], [1.819, 6.486, 0.119], [1.693, 3.362, 0.168], [9.197, 7.189, 7.482], [5.376, 9.755, 10.846], [2.214, 7.204, 3.144], [3.801, 7.066, 8.968], [10.291, 8.327, 2.044], [1.588, 7.498, 7.463], [10.541, 5.34, 4.861], [2.638, 10.084, 8.666], [7.233, 0.455, 2.227], [9.536, 5.576, 10.116], [8.121, 6.473, 4.301], [1.646, 10.229, 3.08], [5.054, 6.953, 0.879], [5.95, 4.029, 4.659], [9.51, 2.709, 1.259], [10.655, 5.378, 2.155], [6.102, 3.093, 1.263], [4.307, 3.928, 10.226], [7.778, 9.099, 5.505], [5.698, 9.402, 8.191], [3.592, 4.42, 2.116], [8.389, 0.219, 9.905], [10.847, 8.119, 9.755], [6.583, 5.978, 9.424], [2.674, 5.158, 5.495], [0.314, 4.778, 7.967], [7.655, 5.27, 1.688], [3.516, 2.072, 5.544], [4.117, 1.249, 2.573], [10.216, 2.335, 8.932], [8.441, 3.214, 3.826], [4.464, 9.489, 2.94], [9.467, 0.314, 4.27], [8.01, 4.595, 6.912], [1.585, 0.174, 5.57], [7.279, 8.527, 2.223], [8.046, 1.606, 6.738], [5.661, 6.862, 6.535], [10.507, 8.355, 4.899], [1.109, 2.531, 3.18], [0.145, 2.581, 6.078], [10.461, 10.232, 7.516], [3.541, 8.619, 5.801], [5.852, 0.08, 5.204], [3.587, 0.909, 10.685], [0.294, 0.072, 10.756], [2.483, 9.05, 0.651], [5.01, 6.372, 3.627]], "Zn": [[2.899, 4.986, 0.059], [9.781, 1.497, 10.652], [4.227, 3.876, 5.562], [8.329, 6.843, 9.149], [0.529, 3.614, 1.652], [2.922, 8.855, 3.941], [10.007, 9.869, 9.445], [0.207, 10.133, 4.363], [6.297, 5.259, 7.655], [4.051, 3.001, 8.557], [0.872, 4.501, 6.106], [6.183, 4.229, 10.321], [9.993, 1.303, 7.288], [5.457, 7.932, 2.581], [1.858, 1.799, 6.648], [7.725, 2.279, 2.13], [5.028, 1.229, 6.437], [8.684, 4.19, 0.301], [3.139, 7.347, 1.385], [7.857, 0.207, 5.36], [7.519, 3.205, 5.604], [3.101, 5.553, 3.633], [7.351, 1.539, 8.707], [0.981, 3.446, 9.232], [6.373, 6.036, 4.969], [9.037, 5.054, 3.243], [0.419, 6.772, 3.733], [0.759, 9.72, 1.391], [0.051, 6.646, 8.305], [9.428, 8.871, 6.587], [9.219, 4.001, 8.398], [9.1, 5.974, 5.978], [4.625, 10.743, 9.204], [5.64, 0.188, 3.247], [1.874, 0.727, 9.797], [3.881, 10.328, 1.175], [7.338, 6.969, 0.973]]}}, "run_times": ["melt and quench on the learned potential PET-MAD-S 1.6 (with VASP's single points, to correct its pressure), 6 runs (95 to 104 atoms): 2,584 to 5,432 s each on 16 vCPUs (AMD EPYC, Intel Xeon).", "r²SCAN+rVV10 relaxation in VASP, 6 runs (95 to 104 atoms): 944 to 5,166 s each on 16 vCPUs (AMD EPYC, Intel Xeon).", "r²SCAN response to a field in VASP, 4 runs (95 to 104 atoms): 2,634 to 4,578 s each on 16 vCPUs (AMD EPYC, Intel Xeon).", "r²SCAN response to a field in VASP (again, by damped steps, as the Born charges had missed their sum rule), 2 runs (104 atoms): 3,430 to 4,599 s each on 16 vCPUs (Intel Xeon).", "r²SCAN+rVV10 force constants in VASP, 4 runs (95 to 104 atoms): 1,582 to 2,466 s each on 16 vCPUs (AMD EPYC, Intel Xeon).", "r²SCAN+rVV10 elastic constants in VASP, 6 runs (95 to 104 atoms): 3,434 to 4,901 s each on 16 vCPUs (AMD EPYC).", "HSE06 levels in VASP, 4 runs (95 to 104 atoms): 389 to 515 s each on 16 vCPUs (AMD EPYC, Intel Xeon).", "r²SCAN optical spectrum in VASP, 4 runs (95 to 104 atoms): 1,845 to 2,715 s each on 16 vCPUs (AMD EPYC, Intel Xeon)."]}